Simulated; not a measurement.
{"formula": "La2SnSi2", "space_group": "Cmmm", "property": "optical response and colour of a metal", "method": {"name": "r²SCAN", "program": "dft", "known_error": "In our tests on 21 metals, its reflectance near 633 nm missed the measured one by 4 percentage points in the median, but by 19 to 28 in copper, TiN and AuAl₂, and in an earlier test by 38 in VN."}, "notes": ["The spectrum is that of independent particles, without local fields or spin–orbit coupling. The free electrons' damping isn't calculated, but taken as 0.1 eV. The transitions between bands are smeared by 0.1 eV, and their lifetimes, which would smooth peaks and dips, are left out.", "A reflectance is a flat surface's at normal incidence, and the colour is that of its mirror reflection in daylight. They and ε are means over polarisations. The film is free-standing and has that mean ε, and the sunlight is AM1.5G. The sphere is far smaller than the wavelength, and a value for a range is a mean over photon energy. The dip is the lowest clear local minimum from 390 to 750 nm, and its place is only rough.", "r²SCAN misplaces the f levels of La, so the transitions from or to them are unreliable.", "The lowest plasmon is taken as the first energy at which ε₁ rises through zero with an ε₂ under 2, or under 5 if that zero is sharp. The strongest peak of energy loss can lie far higher. Over 8 eV ε₁ often grazes zero, so the plasmon can be many eV wide, and another zero could have counted. Its energy hasn't been tested against measurement."], "caution": "The crystal's structure or ground state is in some doubt; see the notes after the results.", "values": {"unscreened_plasma_energy_of_free_electrons_eV": 3.84, "least_unscreened_plasma_energy_over_polarisations_eV": 3.38, "polarisation_of_plasmon_and_onset": "along c", "lowest_plasmon_eV": 14.06, "interband_onset_eV": null, "reflectance_percent": {"450 nm": 46, "550 nm": 57, "633 nm": 58, "650 nm": 57}, "permittivity_at_633_nm": {"ε1": -2.1, "ε2": 26}, "dip_in_reflectance": {"wavelength_nm": 460, "reflectance_percent": 45}, "interband_ε2": {"0.5 eV": 36, "0.75 eV": 30, "1 eV": 28, "1.25 eV": 26, "1.5 eV": 27, "2 eV": 25, "3 eV": 14, "5 eV": 8.1}, "plasmonic_quality_−ε1/ε2_at_633_nm": 0.08, "colour_CIELAB": {"L*": 79, "a*": -1, "b*": 9, "C*": 9}, "sunlight_absorbed_by_an_opaque_piece_percent": 44, "daylight_through_a_10_nm_film_percent": 23, "width_of_hyperbolic_range_eV": 0.0, "absorption_of_a_small_sphere_in_water_um2_per_um3": {"400 to 700 nm": 15, "700 to 1350 nm": 5.2}, "mean_interband_ε2_from_800_to_2500_nm": 29}, "structure": {"cell": {"a": 3.927, "b": 14.586, "c": 4.453}, "sites": [["La", "4i", 0, 0.1313, 0], ["Sn", "2c", 0.5, 0, 0.5], ["Si", "4j", 0, 0.2962, 0.5]], "relaxed_in": "r²SCAN", "starting_structure": "a calculated one from the Alexandria database"}, "ground_state": {"method": "r²SCAN", "program": "dft", "energy_above_hull_meV_per_atom": 8, "magnetic_order": "none"}, "notes_on_the_results": {"notes": ["The free electrons' plasma energy is 3.84 eV (3.6 along a, 3.4 along b and 4.4 along c). The plasmon is given for light polarised along c, where the crystal conducts best. That polarisation's ε₁ first rises through zero at 1.11 eV, but with an ε₂ of 13 that is too damped to count as a plasmon. The lowest zero that is sharp, or has little loss, is the plasmon at 14.06 eV.", "For light polarised along c, the ε₂ of the transitions between bands is already over 1 at 0.3 eV, the lowest energy that is looked at, so no onset is given. A clear window, in which it stays under 1 just above the plasmon, is looked for only where the plasmon lies under 5 eV.", "At 633 nm, by axis, ε is −5.1 + 23i along a, −4.8 + 39i along b and 3.5 + 17i along c. Depending on the polarisation, it reflects 60% along a, 66% along b and 47% along c, a contrast of 18 points by the unrounded values.", "The absorption of a small sphere of it in water has no strong, clear peak between 0.5 and 5 eV, but rises to 65 μm² per μm³ by 5 eV. The sphere's plasmon needs ε₁ near −3.5 and a small ε₂.", "From 0.51 eV to 2.26 eV, ε₁ is negative for one polarisation and positive for another, and that is the widest of several such stretches. But to count as hyperbolic it has to be larger in size than ε₂ in both, and no such range is 0.05 eV wide. Within that stretch it comes nearest at 0.95 eV, where ε is 3.9 + 44i along a, 14 + 33i along b and −6.4 + 15i along c.", "The remaining notes are on the crystal's structure and ground state.", "Learned potentials relaxed some other structures of this formula and put them higher, and DFT didn't calculate them, so one may still be lower."]}, "run_times": {"this_property": ["r²SCAN single point with independent-particle optics (5 atoms, 450 k-points, 60 empty bands, k·p interpolation between the k-points): 22 min on 4 vCPUs (Intel Xeon)."]}}